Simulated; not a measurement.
{"formula": "AgNb(PO4)2", "space_group": "C2/m", "property": "point defect", "of": {"defect": "W on Nb's site"}, "method": {"name": "r²SCAN supercell at one k-point, searched from several starting structures in PBEsol, relaxed in VASP, given its energies by single points in our DFT code, corrected for its size, and set against HSE06's band edges", "program": "VASP 6.6.1 for the supercells' structures, with our DFT code for their energies, our DFT code for the band edges and the permittivity, and pydefect 0.10.1 for the correction", "known_error": "Twenty donors' levels were 0.15 eV from measured ones on average, but the seven deeper than 0.1 eV were 0.4 off and the worst 1.4; formation energies were 0.5 eV off for Schottky and Frenkel pairs, nearly all in halides, and a like calculation of neutral oxygen vacancies was 0.8 eV off. All those tests but the oxygen vacancies' had VASP's energies for the supercells, and not our DFT code's. The cells weren't relaxed again in our DFT code, which would usually change the energies only slightly. A capture's relaxation and emission peak are more sensitive to that."}, "notes": ["Spin–orbit coupling is left out, though it is strong in the 5d shell of W, so any level or spin that involves that shell is less sure.", "The remaining notes are on the crystal's structure and ground state.", "r²SCAN puts Cu's and Ag's filled d levels too high, so such a compound's gap is typically 0.8 to 1.5 eV too narrow, and can close."], "caution": "Some of these results are doubtful; see the notes after them.", "structure": {"cell": {"a": 8.635, "b": 5.275, "c": 8.038, "beta": 98.95}, "sites": [["Ag", "2a", 0, 0, 0], ["Nb", "2c", 0, 0, 0.5], ["P", "4i", 0.3177, 0, 0.2892], ["O", "4i", 0.1997, 0, 0.4176], ["O", "4i", 0.2401, 0, 0.1112], ["O", "8j", 0.076, 0.2647, 0.6672]], "relaxed_in": "r²SCAN", "starting_structure": "a calculated one from the Alexandria database"}, "values": {"host_band_gap_eV": 2.99, "stable_charges": [1, 0, -1], "transition_levels": [{"charges": "+1/0", "above_valence_band_eV": 1.9, "below_conduction_band_eV": 1.1}, {"charges": "0/-1", "above_valence_band_eV": 2.84, "below_conduction_band_eV": 0.15}], "formation_energy_with_fermi_level_at_valence_band_top_eV": {"+1": -1.03, "0": 0.87, "-1": 3.71}, "formation_energy_with_fermi_level_in_mid_gap_eV": 0.47, "growth_for_these_energies": {"favours_the_defect": "most", "chemical_potentials_from_elements_at_0_K_eV": {"W": -4.89, "Nb": -7.19}, "in_equilibrium_with": ["the phases into which the crystal would decompose, in its place", "elemental Ag", "solid AgPO₃ from the Materials Project", "solid NbO(PO₄) from the Materials Project", "solid Ag₂Nb₂(P₂O₇)₃ (structure by analogy)", "solid W₂O₃(PO₄)₂ from the Materials Project"]}, "unpaired_electrons": {"+1": 0, "0": 1, "-1": 2}, "capture_of_a_carrier": {"charge_before": 0, "captures": "hole", "zero_phonon_line_eV": 1.9, "relaxation_energy_eV": 0.8, "mean_phonon_energy_meV": null, "huang_rhys_factor": null, "classical_barrier_to_nonradiative_capture_eV": null, "emission_peak_if_radiative_eV": 1.1, "emission_width_at_300_K_eV": null}}, "ground_state": {"method": "r²SCAN", "program": "our DFT code", "energy_above_hull_meV_per_atom": 16, "magnetic_order": "none"}, "notes_on_the_results": {"notes": ["Charges from +2 to −1 were calculated, in a supercell of 48 atoms whose images lie 9.6 Å apart. There, at one mean-value k-point, away from Γ, VASP relaxed a range of defect structures with PBEsol, and then, with r²SCAN, the best at each charge that the defect held. A relaxation stops, often at its first step in the second functional, once it is predicted to gain under 4 meV more in the first or 8 meV in the second, and that gain is counted. One that runs out of steps may have up to 50 meV left. The size correction (after Kumagai and Oba) uses a static permittivity of 7.0 to 11.9 by axis.", "Aligned by the mean electrostatic potential, HSE06's valence-band top lies 0.82 eV below r²SCAN's, and its conduction-band bottom 0.36 eV above r²SCAN's, whose gap is 1.81 eV with the supercell's settings. Unless it is said below, a deep level stays put while those edges move, so its depth changes by that edge's shift.", "The formation energies and levels are from single points in our DFT code with r²SCAN, at the same k-point, on the structures that VASP relaxed: the perfect cell's and the defect's at charges of +1, 0 and −1. The elements' energies are our DFT code's too, as the chemical potentials are. The structures, the spins, the orbitals that decide which states count and the relaxation that follows a capture are VASP's. So are r²SCAN's own gap and band edges above, and the energy by which the perfect crystal traps a carrier, which therefore compares only roughly with the energies here. The further structures were compared by VASP's energies too.", "At a charge of +1, it has 6 O at 1.88 to 1.91 Å, where Nb had 6 O at 1.94 to 1.98 Å. At a charge of 0, with one unpaired electron and 87% of the atoms' spin on one W, it has 6 O at 1.95 Å, where Nb had 6 O at 1.94 to 1.98 Å. At a charge of −1, with two unpaired electrons and 78% of the atoms' spin on one W, it has 6 O at 1.98 to 2.01 Å, where Nb had 6 O at 1.94 to 1.98 Å.", "These energies put the crystal 16 meV per atom above its competing phases of other formulas, which is within the functional's error, so it is taken as level with them, which narrows the chemical potentials' range or fixes them.", "At a charge of 0 the defect can capture a hole from the valence-band top, which frees 1.90 eV. The atoms then move, and give 0.80 eV to phonons, so the emission peaks at 1.10 eV. Of that relaxation, 0.43 eV is the correction for the cell's size, mostly for the ions' polarisation beyond it. The motion and its forces are only those within the cell. By the forces that set off that motion, the phonons' mean energy is 113 meV, and so the Huang–Rhys factor is 7.1. That makes the band 0.71 eV wide at half its height in the cold, and 0.72 eV at 300 K. The two states' parabolas cross 0.38 eV up, which is the classical barrier to capture without light. The atoms can also come to rest in another structure, as the check of that charge shows. Any error in HSE06's gap passes into these energies. One pair of parabolas doesn't describe a move with two such ends, so the phonons' energy, the Huang–Rhys factor, the width and the barrier can't be trusted. This isn't the light of a transition within W's own d or f shells, which wasn't calculated. The hole is taken from its band's edge, though by this method it first traps itself in this crystal, by 0.60 eV, which would lower the zero-phonon line by as much. In our tests in GaN, this method's emission peaks were 0.15 to 0.9 eV too low.", "Where W has a partly filled d or f shell, its levels are less sure, since r²SCAN misplaces such a shell. As a check on the capture, its final charge was relaxed in r²SCAN from the initial charge's structure. It ended in another structure, 0.04 eV below the state that is counted, or 0.03 eV below it with the size correction. The values leave that gain out.", "O₂ is taken as no richer than at 1000 K and 1 bar, and all else is at 0 K. With the Fermi level less than 1.03 eV above the valence-band top its energy is below zero, so it would form until it had pushed the Fermi level back.", "The level (0/−1) lies inside r²SCAN's own conduction band, and would leave the gap if it moved with that edge to HSE06's. By this method, the last electron at a charge of −1 is bound hardly more deeply, if at all, than one that traps itself in the perfect crystal, which gains 0.43 eV with its self-interaction avoided. So it may belong or pass to the host, and that charge may not be stable. Each charge's spin was chosen at a k-point that splits degenerate levels, and in PBEsol unless another came close there, so a higher one may be the true one. Only the nearest neighbours are listed, so longer bonds may be left out. In such a compound of Nb, HSE06's gap may be too wide as well as too narrow, and the levels' depths err with it. The edges' error also passes into the formation energies of charged states, and of those with a shallow or localised carrier."]}, "run_times": {"this_property": ["Our DFT code, r²SCAN single point (12 atoms, 63 k-points): 8 s on 4 vCPUs (Intel Xeon).", "Our DFT code, HSE06 single point with band energies (12 atoms, 63 k-points, bands at 5 k-points): 1.8 min on 16 vCPUs (Intel Xeon).", "Our DFT code, r²SCAN single point with band energies (12 atoms, 108 k-points, bands at 4 k-points): 8 s on 4 vCPUs (Intel Xeon).", "Our DFT code, r²SCAN DFPT Γ-point phonons, permittivity and Born charges with their ground state (12 atoms, 96 k-points, further k-points of its own for the field's response): 28 s on 16 vCPUs (AMD EPYC).", "pydefect, finite-size charge corrections, 17 runs: 2 to 5 s each on 4 vCPUs, summing to 38 s.", "Our DFT code, r²SCAN single point, 4 runs (48 atoms, 1 k-point): from 14 s to 61 s (spin-polarised, charged cell) on 4 vCPUs (Intel Xeon), summing to 2.1 min.", "Its runs, timed or not, include those on the perfect crystal, and any on an element, but not those behind its hull of competing phases."]}}